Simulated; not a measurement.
{"formula": "CsLaCdSe3", "space_group": "Cmcm", "property": "band gap", "method": {"name": "HSE06, without phonons or spin–orbit coupling, but for the values that name the coupling", "program": "dft", "known_error": "In our tests on 150 semiconductors to which it gave 1 to 4 eV, HSE06 missed the measured gap by 0.3 eV on average, and was up to about 1 eV too narrow in ionic ones."}, "notes": ["The change that spin–orbit coupling makes to the gap is from HSE06 made self-consistent with it.", "In our tests on 16 gaps under 4 eV, HSE06 with the coupling was 0.2 eV narrower than measured on average, and it can be 1 eV narrower in an ionic crystal."], "structure": {"cell": {"a": 4.434, "b": 15.673, "c": 11.533}, "sites": [["Cs", "4c", 0, 0.2575, 0.25], ["La", "4a", 0, 0, 0], ["Cd", "4c", 0, 0.5407, 0.25], ["Se", "4c", 0, 0.9397, 0.25], ["Se", "8f", 0, 0.3751, 0.5549]], "relaxed_in": "r²SCAN+rVV10", "starting_structure": "a calculated one, made by putting other elements into a structure from the Materials Project or the Crystallography Open Database and relaxing it with the learned potential PET-OMat"}, "values": {"band_gap_eV": 3.04, "gap_type": "direct", "valence_top_at": "Γ", "conduction_bottom_at": "Γ", "least_direct_gap_eV": 3.04, "band_gap_with_spin_orbit_eV": 2.91, "least_direct_gap_with_spin_orbit_eV": 2.91}, "ground_state": {"method": "r²SCAN+rVV10", "program": "dft", "energy_above_hull_meV_per_atom": 0, "band_gap_eV": 2.57, "magnetic_order": "none"}, "run_times": {"this_property": ["HSE06 single point with band energies, 2 runs (12 atoms, bands at 4 k-points): 10 s (12 k-points) and 69 s (24 k-points) on 16 vCPUs.", "r²SCAN+SOC single point with band energies (12 atoms, 20 k-points, with a search for the band edges over many further k-points): 47 s on 16 vCPUs (Intel Xeon).", "HSE06+SOC single point (12 atoms, 12 k-points): 55 s on 16 vCPUs (AMD EPYC).", "r²SCAN single point, 2 runs (12 atoms): 8 s (24 k-points) and 16 s (120 k-points) on 4 vCPUs (Intel Xeon).", "r²SCAN single point with band energies (12 atoms, 24 k-points, bands at 49 k-points): 11 s on 16 vCPUs (Intel Xeon).", "r²SCAN single point with band energies (12 atoms, 24 k-points, bands at 19 k-points): 20 s on 4 vCPUs (Intel Xeon).", "Together these used 54 vCPU-minutes."]}}